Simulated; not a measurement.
{"formula": "K4As2Se5", "space_group": "P2_1/c", "property": "band gap", "method": {"name": "HSE06, without phonons or spin–orbit coupling, but for the values that name the coupling", "program": "dft", "known_error": "In our tests on 150 semiconductors to which it gave 1 to 4 eV, HSE06 missed the measured gap by 0.3 eV on average, and was up to about 1 eV too narrow in ionic ones."}, "notes": ["HSE06's band edges were sought on its k-mesh, at points where the ground state's bands lie at or near their edges, and where its own levels pointed to a narrower gap. So a place that symmetry doesn't fix is usually taken from those bands, and is only rough.", "Coordinates of k are in the reciprocal axes of the conventional cell."], "structure": {"cell": {"a": 7.605, "b": 22.793, "c": 9.561, "beta": 122.3}, "sites": [["K", "4e", 0.2368, 0.155, 0.4908], ["K", "4e", 0.2484, 0.5397, 0.996], ["K", "4e", 0.2489, 0.5474, 0.496], ["K", "4e", 0.2539, 0.7453, 0.4985], ["As", "4e", 0.1535, 0.1428, 0.859], ["As", "4e", 0.3558, 0.148, 0.1735], ["Se", "4e", 0.1994, 0.6431, 0.7333], ["Se", "4e", 0.2368, 0.2303, 0.7776], ["Se", "4e", 0.2429, 0.0614, 0.7593], ["Se", "4e", 0.2632, 0.0581, 0.2391], ["Se", "4e", 0.3006, 0.6421, 0.2602]], "relaxed_in": "r²SCAN+rVV10", "starting_structure": "a calculated one from the Materials Project"}, "values": {"band_gap_eV": 2.06, "gap_type": "indirect, but nearly direct", "valence_top_at": "near k = (0.27, 0, 0.07)", "conduction_bottom_at": "near k = (0.1, 0, 0.03)", "least_direct_gap_eV": 2.08, "least_direct_gap_at": "near k = (0.13, 0, 0.03)", "band_gap_with_spin_orbit_eV": 2.05}, "ground_state": {"method": "r²SCAN+rVV10", "program": "dft", "energy_above_hull_meV_per_atom": 0, "band_gap_eV": 1.55, "magnetic_order": "none"}, "notes_on_the_results": {"notes": ["At their nearest, the two edges' k-points lie 0.18 Å⁻¹ apart.", "The gap with spin–orbit coupling is HSE06's, less the 0.01 eV that the coupling takes from the gap in r²SCAN on this structure."]}, "run_times": {"this_property": ["HSE06 single point with band energies (44 atoms, 6 k-points, bands at 3 k-points): 36 s on 32 vCPUs (AMD EPYC).", "r²SCAN single point, 2 runs (44 atoms): 8 s (9 k-points) and 17 s (30 k-points) on 16 vCPUs (AMD EPYC).", "r²SCAN single point with band energies, 2 runs (44 atoms, 9 k-points): 29 s (bands at 34 k-points) and 36 s (bands at 55 k-points) on 16 vCPUs (AMD EPYC).", "r²SCAN+SOC single point with band energies (44 atoms, 9 k-points, with a search for the band edges over many further k-points): 55 s on 16 vCPUs (AMD EPYC).", "Together these used 58 vCPU-minutes.", "Of these, the runs added for a study of the band edges with spin–orbit coupling (methods run: r²SCAN, r²SCAN+SOC) used 39 vCPU-minutes.", "A calculation may also rest on runs that weren't added for it."]}}